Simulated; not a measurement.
{"step": "SiH3CH3* → SiH2CH3* + H*", "covered_by": "O*, 23 in the cell, or 17.0 a nm²", "face": "Mo₃Si(110)", "about": "Part of a network of reactions for the thermal atomic layer deposition of Mo3Si on itself. The slab was cut from the crystal at rev-vdW-DF2's lattice (a = 4.891 Å), and is 6.7 Å thick, with its lowest 44% of atoms held and Si outermost. In rev-vdW-DF2 it had the lowest surface energy of 15 endings of 5 low-index faces that aren't polar, each in its smallest cell, at chemical potentials midway between those of the film's equilibria with its two neighbouring solids. In rev-vdW-DF2's tests of this slab with Cl, CO and an adatom, a finer k-mesh than the energies' moved an energy of adsorption by up to 0.008 eV (0.5%), a wider cell (where the site was the same) by 0.005 eV (0.3%), and more held layers by 0.05 eV (3.1%), where the percentages are of those energies' mean size.", "method": "Plane-wave PAW DFT in our DFT code. rev-vdW-DF2 made the structures and vibrations, from starts that learned potentials proposed, and r²SCAN+rVV10, optB88-vdW and RPBE are single points on those structures. optB88-vdW is close kin to rev-vdW-DF2, so their agreement shows little. RPBE has no dispersion, so it binds large fragments too weakly, to the slab and to each other. A star marks what is adsorbed. Energies are electronic, with no zero-point energy unless they say so. PET-MAD ran with D3 dispersion. The slab is Mo48Si24, with its lowest 32 atoms held, in a cell of 1.35 nm² by 25 Å, with a dipole correction. Its k-mesh is 2×2 shifted for structures and 3×3 shifted for energies, which are extrapolated from a Gaussian smearing of 0.2 eV. Each energy had a search for lower electronic states. rev-vdW-DF2's also tested for a magnet, and the other methods have spin only where it found one. In a bond or a structure the slab's atoms are marked (s) and the layer's (l), and z is from the slab's highest atom under the layer alone. Atoms count as bonded within 1.22 times the sum of their covalent radii plus 0.1 Å, and hollows of different stacking aren't told apart. Wavenumbers are with the slab held still, so by the reduced mass the stretch of a bond to one of its atoms is too low, by up to about half where that atom is much the lighter. The layer is held still too, so the stretch of a heavy atom's bond to one of its light atoms can be several times too low. The layer's copies are spectators, and whatever the equation names is added to them. Every structure has that same count, which stay whole on the slab but are arranged anew, and its energy is taken against the layer alone, as its own search arranged it, which needn't be the lowest way. What is added can squeeze the spectators into the rest of a small cell, which can cost more than on a wide face at this coverage. Only a metal atom that is added, bare or in a complex, may bond to spectators, and not if one of its ligands is their like. Any other bond to one counts as another species, and so as another step. Whether such a layer would form, or last at a process's temperature, isn't tested here. Each reactant and product is at its lowest found, in a cell of its own with the whole layer. But SiH3CH3* was sought by landing the free molecule, so a lower form may lie behind a barrier. A path may pass through such a form, and the values still count from the given one.", "the_layer_alone_in_rev-vdW-DF2": {"copies_by_their_bonds": {"O to 2 Mo and 1 Si": 15, "O to 1 Mo and 1 Si": 3, "O to 2 Si": 2, "O to 1 Mo and 2 Si": 1, "O to 4 Mo and 1 Si": 1, "O to 3 Mo and 1 Si": 1}, "copies_under_a_slab_atom": 3, "it_rebuilds_the_face": "It moves atoms of the slab by up to about 1.2 Å."}, "search": "The learned potential PET-MAD began 18 scans and 40 guesses with the bonds half made, tried tops in 112 further arrangements of the spectators, and refined the lowest. DFT tried 1 of its lowest paths, and a lower one may exist. Moves between sites, of the spectators too, are taken to be faster than the step.", "known_errors": ["Against 15 barriers of small molecules on Ru, Rh, Ir and NiAl, derived from measurements (three are those of functionals that match molecular beams, one of them RPBE), the mean absolute error was 0.41 eV (46% of the mean size) in rev-vdW-DF2, 0.50 (55%) in r²SCAN+rVV10, 0.35 (39%) in optB88-vdW and 0.16 (18%) in RPBE. On average rev-vdW-DF2 put the 7 from the gas 0.56 eV (77%) too low, the 5 splittings on the surface 0.29 eV (31%) too low and the 3 recombinations 0.28 eV (22%) too high. In rev-vdW-DF2, 29 differences between them of over 0.2 eV (0.87 on average) were 58% off, and 86% had the right sign. So rev-vdW-DF2 missed our pass mark (0.2 eV and 25%, with differences under 50% off and 85% right in sign). RPBE met it. Trends between faces are barely tested. No measured case had a halogen, a precursor or a large ligand, or was on Mo or a silicide.", "That check is of clean faces. Among spectators only two values were checked, water's binding among O on Ru and CO's barrier to burning among O on Rh (with 0.44 of a layer, against the measured 0.5), and the mean absolute error was 0.18 eV (20% of the mean size) in rev-vdW-DF2, 0.33 (37%) in r²SCAN+rVV10, 0.18 (21%) in optB88-vdW and 0.27 (30%) in RPBE. These are too few for a pass.", "A lower arrangement may exist. A fragment that is no step's reactant has seldom had such a start.", "Of 161 random states and tops on covered faces, a search twice as long from another seed found one lower by over 0.1 eV for 29 (18%), by 1.12 eV at most, and only a higher one for 25. It found one for 1 of the 2 that had none.", "In 14 random cases with no spin in the narrower cells, VASP's r²SCAN+rVV10 gave the saddles' heights over their two ends within 0.008 eV of this program's on average (1.0% of their mean size), and 0.04 eV at worst."], "outcome": "The top is a saddle that was converged on DFT's forces, with a negative curvature along its mode. DFT relaxations from its two sides gave the structures before and after it. Those could stop at 0.05 eV/Å, so either may be a shelf and no true minimum.", "top_above_the_reactants_eV": {"covered": {"r²SCAN+rVV10": 1.11, "optB88-vdW": 0.95, "RPBE": 1.55}, "clean": {"rev-vdW-DF2": 0.31, "r²SCAN+rVV10": 0.26, "RPBE": 0.31}}, "top_above_the_free_molecule_eV": {"covered": {"r²SCAN+rVV10": 0.46, "optB88-vdW": 0.17, "RPBE": 1.6, "signs": "agree"}, "clean": {"rev-vdW-DF2": -1.12, "r²SCAN+rVV10": -1.28, "optB88-vdW": -0.92, "RPBE": -0.44}}, "top_above_the_products_eV": {"covered": {"r²SCAN+rVV10": 4.64, "optB88-vdW": 3.86, "RPBE": 4.81}, "clean": {"rev-vdW-DF2": 0.29, "r²SCAN+rVV10": 0.31, "optB88-vdW": 0.24, "RPBE": 0.22}}, "reaction_energy_eV": {"covered": {"r²SCAN+rVV10": -3.53, "optB88-vdW": -2.92, "RPBE": -3.26, "signs": "agree"}, "clean": {"rev-vdW-DF2": 0.02, "r²SCAN+rVV10": -0.05, "optB88-vdW": 0.14, "RPBE": 0.09}}, "rise_of_the_top_from_the_clean_face_eV": {"r²SCAN+rVV10": 1.74, "optB88-vdW": 1.09, "RPBE": 2.03, "signs": "agree"}, "rates": {"about": "By transition-state theory, at kT/h over the highest in free energy of the top and the two sides, with no tunnelling, diffusion or count of equivalent paths. Where two fragments meet, a constant is per site, and is to be multiplied by both coverages. The adsorbate's atoms vibrate harmonically on a rigid slab, with imaginary modes and those under 50 cm⁻¹ raised to that, which understates the entropy of what is loosely bound. They leave out the layer's own vibrations and the entropy of its arrangements.", "°C": [200, 300, 400], "forward": {"rev-vdW-DF2_zero_point_change_to_the_top_eV": -0.07, "rev-vdW-DF2_prefactor_over_the_top_at_300_°C_per_s": "2.3e+12", "log10_rate_constant_per_s": {"rev-vdW-DF2": [2.8, 4.5, 5.7], "r²SCAN+rVV10": [1.2, 3.2, 4.6], "optB88-vdW": [2.9, 4.6, 5.8], "RPBE": [-3.5, -0.7, 1.3], "range": [6.4, 5.3, 4.5], "range_without_RPBE": [1.7, 1.4, 1.2]}}, "backward": {"rev-vdW-DF2_zero_point_change_to_the_top_eV": -0.07, "rev-vdW-DF2_prefactor_over_the_top_at_300_°C_per_s": "6.2e+12", "log10_rate_constant_per_s": {"rev-vdW-DF2": [-29.1, -21.7, -16.5], "r²SCAN+rVV10": [-35.9, -27.3, -21.3], "optB88-vdW": [-27.7, -20.6, -15.6], "RPBE": [-37.8, -28.9, -22.7], "range": [10.1, 8.3, 7.1], "range_without_RPBE": [8.2, 6.7, 5.7]}}, "from_the_gas": {"about": "Of an ideal gas that is trapped at every collision, and then either leaves or takes this step, on 15 sites a nm². It assumes a free way to where the path begins, which may be a ready hole in the layer, so the real chance may be orders of magnitude lower.", "collisions_per_site_and_s_at_10_Pa": [12000.0, 11000.0, 10000.0], "log10_chance_per_collision_if_the_way_in_is_free": {"rev-vdW-DF2": [-7.8, -6.9, -6.3], "r²SCAN+rVV10": [-8.6, -7.6, -6.9], "optB88-vdW": [-5.6, -5.1, -4.7], "RPBE": [-20.7, -17.6, -15.4], "range": [15.1, 12.5, 10.7], "range_without_RPBE": [3.0, 2.5, 2.2]}}}, "in_rev-vdW-DF2": {"apart": {"SiH3CH3*": "H to 1 Si", "SiH2CH3*": "Si to 1 Si", "H*": "H to 1 Si"}, "along_the_path": {"before": {"eV_against_the_top_on_the_structures_mesh": -0.84, "parting_Si5–H8_Å": 1.6, "bonded": "H to 1 Si"}, "top": {"eV_against_the_top_on_the_structures_mesh": 0.0, "parting_Si5–H8_Å": 2.08, "bonded": "Si to 1 Si; H to 1 Si"}, "after": {"eV_against_the_top_on_the_structures_mesh": -1.34, "parting_Si5–H8_Å": 3.22, "bonded": "Si to 1 Si; H to 2 Mo and 1 Si"}}, "at_the_top": {"bonds_to_the_slab_Å": {"Si5–Si(s)": [2.59], "H8–Si(s)": [1.56]}, "own_bonds_Å": {"C1–H2": 1.1, "C1–H3": 1.1, "C1–H4": 1.1, "C1–Si5": 1.86, "Si5–H6": 1.5, "Si5–H7": 1.48}, "bader_charge_e": -0.13, "bader_charges_e": {"C1": -0.75, "H2": 0.03, "H3": 0.06, "H4": 0.04, "Si5": 2.25, "H6": -0.61, "H7": -0.62, "H8": -0.54}, "work_function_eV": {"the_layer_alone": 5.65, "with_it": 5.17}, "wavenumbers_cm-1": "918i 73 89 96 168 179 214 442 553 641 699 819 869 902 920 1241 1395 1416 1736 2114 2213 2946 3021 3047", "to_the_nearest_spectators_Å": ["H8–O(l) 1.91", "H8–O(l) 2.50", "H3–O(l) 2.67"], "structure_Å": "C1 0.00 0.00 2.43; H2 0.19 0.30 3.48; H3 0.85 0.32 1.82; H4 -0.09 -1.09 2.40; Si5 -1.59 0.81 1.89; H6 -2.78 0.27 2.62; H7 -1.57 2.29 1.95; H8 -1.23 0.54 -0.14; Si(s) -2.59 -0.21 -0.27; O(l) 0.14 1.81 -0.53; O(l) -3.35 1.05 -1.35; O(l) 2.76 1.20 0.17"}}, "notes": ["SiH3CH3* is bound differently on the clean face (Si to 2 Mo and 2 Si; H to 1 Mo (×2)), so the two faces' values are of unlike states."], "doubts": ["Some of these results are doubtful; see the notes after them."], "notes_on_the_results": {"doubts": ["SiH3CH3*, with the layer, moves an atom of the slab by about 1.76 Å, so it doesn't simply lie on the face as that was cut.", "On PET-MAD 15 of 112 starts of SiH3CH3* broke up, so it may split where it reaches the slab, as most of those starts put it in a ready hole in the layer. Its state is only the lowest that stayed whole.", "SiH2CH3*, with the layer, moves an atom of the slab by about 1.66 Å, so it doesn't simply lie on the face as that was cut.", "H*, with the layer, moves an atom of the slab by about 1.78 Å, so it doesn't simply lie on the face as that was cut.", "The top, with the layer, moves an atom of the slab by about 1.37 Å, so it doesn't simply lie on the face as that was cut."]}, "run_times": ["a search for a fragment's layers with the learned potential PET-MAD (104 atoms): 3,660 s on 16 vCPUs (AMD EPYC).", "anneals by molecular dynamics, and relaxations with a learned potential, and not DFT (95 atoms): 125 s on one shared H100.", "relaxations with a learned potential, and not DFT (95 atoms): 3 s on one shared H100.", "rev-vdW-DF2 relaxation of a slab in our DFT code, 5 runs (95 atoms): 105 to 425 s each on 16 vCPUs (AMD EPYC, Intel Xeon).", "rev-vdW-DF2 single point on a slab in our DFT code, with a search for lower electronic states, 6 runs (95 to 103 atoms): 47 to 1,166 s each on 16 vCPUs (AMD EPYC, Intel Xeon).", "a search for a fragment's poses with the learned potential PET-MAD (80 atoms): 609 s on 16 vCPUs (AMD EPYC).", "a search for a step's saddles with the learned potential PET-MAD, 2 runs (80 to 103 atoms): 1,213 to 3,141 s each on 16 vCPUs (AMD EPYC).", "a search for a fragment's poses among spectators with the learned potential PET-MAD (103 atoms): 927 s on 16 vCPUs (AMD EPYC).", "rev-vdW-DF2 search for a saddle and its ends in our DFT code, with the learned potential PET-MAD choosing the steps (103 atoms): 663 s on 16 vCPUs (Intel Xeon).", "r²SCAN+rVV10 single point on a slab in our DFT code, with a search for lower electronic states, 3 runs (95 to 103 atoms): 515 to 768 s each on 16 vCPUs (Intel Xeon).", "optB88-vdW single point on a slab in our DFT code, with a search for lower electronic states, 3 runs (95 to 103 atoms): 69 to 96 s each on 16 vCPUs (AMD EPYC, Intel Xeon).", "RPBE single point on a slab in our DFT code, with a search for lower electronic states, 3 runs (95 to 103 atoms): 66 to 145 s each on 16 vCPUs (Intel Xeon).", "rev-vdW-DF2 force constants of an adsorbate by finite differences in our DFT code, 2 runs (103 atoms): 544 to 973 s each on 16 vCPUs (AMD EPYC, Intel Xeon)."]}